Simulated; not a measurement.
{"formula": "BiBO3", "space_group": "P2_1/c", "property": "lattice thermal conductivity", "of": {"temperature_K": 300}, "method": {"name": "the phonons' Boltzmann equation with three-phonon, four-phonon and isotope scattering, and wave-like tunnelling between branches, on forces from r²SCAN", "program": "The DFT code, phono3py 4.13 and FourPhonon 1.3, with our own scripts for the force constants", "known_error": "In our test of r²SCAN near 300 K on 44 crystals that are bonded in three dimensions, it lay typically 13% above single crystals' measured values and 50% above polycrystals', and one in ten was off by a factor of 2."}, "notes": ["The conductivity is a mean over directions, for the perfect lattice as it is at 0 K, whether or not that survives to this temperature.", "The force constants were fitted to the forces in 70 randomly displaced supercells, with Born charges found by perturbation theory with r²SCAN.", "The strongest bonds set the cubic forces' share, which says little of a loosely held atom.", "The carriers' medians are weighted by the heat that each mode carries, and that of the free path needn't be the product of the other two. These medians follow whichever modes still carry the heat, so more scattering can raise them.", "Branches are counted from the lowest at each wavevector.", "The phonons' mesh has 315 wavevectors, and a listed mode's share of the heat is that of all its equivalent wavevectors together. The modes nearest Γ also stand for the longer waves that the mesh misses, so their shares, and those of the lowest frequencies, depend on the mesh. The four-phonon rates are sampled at random, so the lifetime and share of a mode that is scattered mostly that way can be far off.", "Tunnelling between branches is in the conductivity, and is left out of the shares of the heat and of the medians.", "The grains' walls are taken to scatter every phonon. The values by axis within one grain have the bulk crystal's tunnelling.", "An element's sites are numbered in the order in which the structure lists them.", "Wavevectors q are in the reciprocal axes of the conventional cell.", "The vibrations are calculated without spin–orbit coupling, which can shift them with such heavy atoms.", "The remaining notes are on the crystal's structure and ground state.", "With spin–orbit coupling a gap in r²SCAN is usually too narrow, so it needn't be nearer the real one than the gap without."], "structure": {"cell": {"a": 6.616, "b": 5.052, "c": 8.321, "beta": 109.25}, "sites": [["Bi", "4e", 0.2414, 0.2395, 0.1237], ["B", "4e", 0.2895, 0.7472, 0.8878], ["O", "4e", 0.1651, 0.6229, 0.4663], ["O", "4e", 0.2614, 0.0223, 0.363], ["O", "4e", 0.4296, 0.615, 0.3281]], "relaxed_in": "r²SCAN", "starting_structure": "a measured one from the Crystallography Open Database"}, "values": {"conductivity_W_per_m_K": 2.1, "conductivity_by_axis_W_per_m_K": {"a": 2.1, "b": 2.1, "c": 2.3}, "principal_conductivities_W_per_m_K": [1.6, 2.1, 2.5], "isotopically_pure_conductivity_W_per_m_K": 2.1, "conductivity_in_100_nm_grains_W_per_m_K": 1.7, "conductivity_by_axis_within_one_100_nm_grain_W_per_m_K": {"a": 1.7, "b": 1.8, "c": 1.9}, "frequency_below_which_heat_is_carried_in_100_nm_grains_cm-1": {"50%": 54, "90%": 300}, "percent_of_heat_by_the_lowest_three_branches_in_100_nm_grains": 54, "lattice_thermal_diffusivity_mm2_per_s": 0.97, "isochoric_heat_capacity_MJ_per_m3_K": 2.13, "heat_carriers": {"median_free_path_nm": 11, "median_speed_km_per_s": 1.9, "median_lifetime_ps": 6.3, "percent_of_heat_capacity_that_carries_half_the_heat": 1.2}, "frequency_below_which_heat_is_carried_cm-1": {"50%": 43, "90%": 263}, "percent_of_heat_by_frequency_cm-1": {"0 to 50": 56, "50 to 100": 20, "100 to 150": 7, "150 to 200": 3, "200 to 250": 2, "250 to 300": 3, "300 to 350": 4, "over 350": 4}, "percent_of_heat_by_branch": {"1": 19, "2": 27, "3": 17, "4": 4, "5": 4, "6": 2, "7 to 60": 27}, "modes_that_carry_the_most_heat": [{"branch": 1, "at": "q = (1/7, 0, 0)", "equivalent_wavevectors": 2, "frequency_cm-1": 15, "speed_km_per_s": 2.3, "lifetime_ps": 56, "percent_of_heat": 2.9}, {"branch": 3, "at": "q = (0, 1/9, 0)", "equivalent_wavevectors": 2, "frequency_cm-1": 31, "speed_km_per_s": 3.8, "lifetime_ps": 20, "percent_of_heat": 2.9}, {"branch": 2, "at": "q = (0, 0, 1/5)", "equivalent_wavevectors": 2, "frequency_cm-1": 25, "speed_km_per_s": 3.1, "lifetime_ps": 25, "percent_of_heat": 2.8}, {"branch": 2, "at": "q = (0, 1/9, 0)", "equivalent_wavevectors": 2, "frequency_cm-1": 23, "speed_km_per_s": 2.9, "lifetime_ps": 31, "percent_of_heat": 2.7}, {"branch": 2, "at": "q = (1/7, 0, −1/5)", "equivalent_wavevectors": 2, "frequency_cm-1": 29, "speed_km_per_s": 3.1, "lifetime_ps": 25, "percent_of_heat": 2.7}, {"branch": 2, "at": "q = (1/7, 0, 0)", "equivalent_wavevectors": 2, "frequency_cm-1": 17, "speed_km_per_s": 2.1, "lifetime_ps": 48, "percent_of_heat": 2.3}, {"branch": 2, "at": "q = (1/7, 1/9, 0)", "equivalent_wavevectors": 4, "frequency_cm-1": 27, "speed_km_per_s": 2.7, "lifetime_ps": 17, "percent_of_heat": 2.3}, {"branch": 3, "at": "q = (1/7, 1/9, 0)", "equivalent_wavevectors": 4, "frequency_cm-1": 37, "speed_km_per_s": 3.2, "lifetime_ps": 12, "percent_of_heat": 2.1}], "heat_capacity_weighted_anharmonic_linewidth_percent_of_frequency": 3.4, "cubic_forces_at_classical_thermal_displacements_percent_of_harmonic": 14, "four_phonon_percent_of_heat_carrying_phonons_scattering": 15, "tunnelling_percent_of_conductivity": 18}, "ground_state": {"method": "r²SCAN", "program": "dft", "energy_above_hull_meV_per_atom": 0, "magnetic_order": "none"}, "notes_on_the_results": {"notes": ["The direction of the lowest principal value lies 29° from the normal to b and c.", "The conductivity would be 16% higher without four-phonon scattering, and unchanged in the relaxation-time approximation.", "Our own correction for the longest sound waves, which phono3py's mesh samples poorly, gives 12% of the conductivity.", "Tunnelling isn't calculated again for the mean values without four-phonon scattering, with one isotope of each element and in grains, but is held at 0.37 W/(m K).", "By the fitted force constants, the lowest optical mode at Γ is 56 cm⁻¹, moving the atoms mostly along c, with 92% of its kinetic energy on Bi; and the lowest mode of the waves that double the cell, at q = (1/2, 0, 1/2), is 38 cm⁻¹, with 69% of its kinetic energy on Bi and 28% on O (13% on O2 and 11% on O1). Under 40 cm⁻¹ the fit can be off by tens of cm⁻¹, and can hide a weak instability.", "A separate calculation of its harmonic spectrum, by frozen waves, found no imaginary mode at its own wavevectors.", "The remaining notes are on the crystal's structure and ground state.", "Without spin–orbit coupling, a wide gap in r²SCAN of an oxide of Bi is typically within about 10% of the measured edge of absorption."]}, "run_times": {"this_property": ["Drawing of randomly displaced supercells: 2 s on 4 vCPUs (Intel Xeon).", "r²SCAN single point, 68 runs: from 7 s (100 atoms, 2 k-points) to 31 s (100 atoms, 2×2×2 k-mesh) on 16 vCPUs (AMD EPYC), summing to 14 min.", "r²SCAN single point, 6 runs (60 atoms): from 14 s (3 k-points) to 18 s (4 k-points) on 4 vCPUs (AMD EPYC), summing to 98 s.", "r²SCAN DFPT permittivity and Born charges with their ground state (20 atoms, 36 k-points, further k-points of its own for the field's response): 17 s on 16 vCPUs (AMD EPYC).", "phono3py and FourPhonon, phonon Boltzmann transport with three-phonon scattering and randomly sampled four-phonon processes, after a fit of force constants to given forces (20 atoms, 315 three-phonon q-points): 4.8 min on 16 vCPUs (Intel Xeon).", "Together these used 5.2 vCPU-hours."]}}